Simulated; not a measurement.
{"formula": "Ti5Pd4Cu", "space_group": "Pmmm", "property": "plasma frequency and Fermi velocity", "method": {"name": "r²SCAN", "program": "The DFT code and BoltzTraP2 26.3.1", "known_error": "In our tests on 28 metals, its plasma frequencies missed the measured ones by 13% in the median and were mostly too high, most of all in the magnets Fe and FeSn, at 1.7 and 2.6 times the measured."}, "notes": ["BoltzTraP2 interpolated the bands from 5691 irreducible k-points. The sums over the Fermi surface are at 300 K, without spin–orbit coupling. The plasma frequency is Drude's, unscreened. All electrons are taken to have one mean free path λ, which isn't calculated. Correlations that make electrons heavier are left out.", "These are the figures of the magnetic order that is given, and can change much with that order.", "The remaining notes are on the crystal's structure and ground state.", "r²SCAN can give a metal moments that are too large, or that the real one lacks, and can choose the wrong order."], "caution": "The crystal's structure or ground state is in some doubt; see the notes after the results.", "values": {"plasma_frequency_eV": 3.86, "rms_fermi_velocity_1e5_m_per_s": 3.4, "resistivity_times_mean_free_path_1e-16_ohm_m2": 11.8, "lowest_plasma_frequency_eV": 2.67, "highest_plasma_frequency_eV": 4.74, "resistivity_times_mean_free_path_along_best_axis_1e-16_ohm_m2": 8.36, "resistivity_times_mean_free_path_along_worst_axis_1e-16_ohm_m2": 22.6}, "structure": {"cell": {"a": 2.823, "b": 3.844, "c": 13.976}, "sites": [["Ti", "1a", 0, 0, 0], ["Ti", "2q", 0, 0, 0.2019], ["Ti", "2q", 0, 0, 0.4064], ["Pd", "2t", 0.5, 0.5, 0.1015], ["Pd", "2t", 0.5, 0.5, 0.3048], ["Cu", "1h", 0.5, 0.5, 0.5]], "relaxed_in": "r²SCAN", "starting_structure": "a calculated one from the Alexandria database"}, "ground_state": {"method": "r²SCAN", "program": "dft", "energy_above_hull_meV_per_atom": 49, "magnetic_order": "antiferromagnetic", "kind_of_order_is_decided_in_this_method": false}, "notes_on_the_results": {"notes": ["The plasma frequency is 4.74 eV along b, 3.91 along a and 2.67 along c, with a root mean square of 3.86. On their own k-mesh, these sums have 0.75 states per eV and atom at the Fermi level.", "The resistivity times λ is 8.36 × 10⁻¹⁶ Ω m² along b, 11.0 along a and 22.6 along c, with a harmonic mean of 11.8.", "The remaining notes are on the crystal's structure and ground state.", "The crystal's relaxation began in space group P4/mmm with 10 atoms in the primitive cell, and didn't keep that symmetry.", "The magnetic order is undecided, since the lowest states are too close to rank with confidence."]}, "run_times": {"this_property": ["r²SCAN single point with band energies, 48 runs (20 atoms, 324 k-points, spin-polarised): from 44 s (bands at 259 k-points) to 3.8 min (bands at 264 k-points) on 16 vCPUs, summing to 70 min.", "BoltzTraP2, band interpolation and Boltzmann transport, 5 runs (20 atoms): from 6 s (36 bands, 60 irreducible k-points) to 46 s (44 bands, 2,115 irreducible k-points) on 4 vCPUs (AMD EPYC), summing to 79 s.", "BoltzTraP2, band interpolation and Boltzmann transport (20 atoms, 44 bands, 5,691 irreducible k-points): 2.4 min on 32 vCPUs (AMD EPYC).", "Together these used 20 vCPU-hours."]}}